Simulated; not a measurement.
{"title": "First ligand exchange, on α-cristobalite SiO₂(101) with 4.9 single silanols per nm²: SnMe(NMe₂)₃ binds at O–H and loses NMe₂ as HNMe₂", "sort": "first ligand exchange", "process": "Steps of this sort occur in a precursor's half-cycle of atomic layer deposition. These molecules and this surface are one of many combinations that were calculated for comparison, and need not be a working process.", "equation": "O–H* + SnMe(NMe₂)₃ → O–SnMe(NMe₂)₂* + HNMe₂", "notation": "A star marks what is bound to the surface. Me is methyl and NMe₂ is dimethylamido.", "surface": "α-cristobalite SiO₂(101) with 4.9 single silanols per nm²", "molecules": ["SnMe(NMe₂)₃, tris(dimethylamido)(methyl)tin", "HNMe₂, dimethylamine"], "series": [{"series": "on several surfaces: SnMe(NMe₂)₃ binds at X–H and loses NMe₂ as HNMe₂", "what_changes": "the surface", "here": "α-cristobalite SiO₂(101) with 4.9 single silanols per nm²"}, {"series": "on α-cristobalite SiO₂(101) with 4.9 single silanols per nm²: MMe(NMe₂)₃ binds at O–H and loses NMe₂ as HNMe₂", "what_changes": "the central atom M", "here": "Sn"}, {"series": "on α-cristobalite SiO₂(101) with 4.9 single silanols per nm²: a precursor of Sn binds at O–H and loses NMe₂ as HNMe₂", "what_changes": "the rest of the precursor", "here": "SnMe(NMe₂)₃"}, {"series": "on α-cristobalite SiO₂(101) with 4.9 single silanols per nm²: SnMe(NMe₂)₃ binds at O–H and loses L as HL", "what_changes": "which ligand L reacts", "here": "NMe₂"}], "method": {"slab": "The slab was cut from the bulk crystal, with two sheets of tetrahedra. Its lowest layers are held at the bulk's places, and their cut bonds are capped with H. Its top was annealed with the learned potential PET-MAD-S 1.6, and r²SCAN+rVV10 then chose among several forms. The cell has r²SCAN+rVV10's own lattice constants. For this record DFT relaxed all but the 40 held atoms of the slab's 112 (Si₃₂H₁₆O₆₄), in a periodic cell of 12.86 by 12.86 Å at 99° (1.63 nm²) that is 27.5 Å high. Any DFT that went into making the slab beforehand, as for its lattice constants, was done in our DFT code, another plane-wave PAW code.", "dft": "Plane-wave PAW DFT in VASP 6.6.1, with a cutoff of 500 eV, the Γ point alone, Gaussian smearing of 0.01 eV and a dipole correction. Each gas is one molecule in a box, at the same cutoff. The PAW datasets are VASP's C_GW_new, H_GW, N_GW_new, O_GW_new, Si and Sn_d, whose projectors are applied in real space on slabs. Structures were converged on r²SCAN+rVV10's own forces, to 0.03 eV/Å unless a doubt says otherwise, by our optimiser, in which a learned potential only chooses the next point. Each energy is then a single point from a fresh start, with its total moment held at a whole number. Where a closed shell on a slab had orbitals that polarise easily, or a narrow gap, a start with opposed moments was tried too, and a triplet if that won, if the gap was narrow or, in r²SCAN+rVV10, if one atom had filled and empty levels close together. A molecule with a small gap was tried at other total moments. Other methods began from r²SCAN+rVV10's moments, and on a slab kept an open shell's total. The lowest state is given, and that search can miss a lower one. The values in HSE06-D3(BJ), rev-vdW-DF2 and RPBE are such single points on r²SCAN+rVV10's structures, and not those methods' own minima or saddles. RPBE has no dispersion term, so can put a state that dispersion binds, as it does a large adsorbed molecule, far too high. Short launches in RPBE start each run, seed its spins, and print the charges of r²SCAN+rVV10's orbitals, which they then hold still. Their energies and forces, of which VASP can warn, aren't used.", "search": "Paths were searched with the potential PET-MAD (PET-MAD-S 1.6, learned from r²SCAN without spin), with D3(BJ) added. From 16 choices of reacting atoms it relaxed 213 poses with the bonds half made, tried to climb from 32 of them to saddles, and drove the bonds from 20 other starts, and found 47 paths, repeats included. The choices were of these sorts: at an OH bonded to one Si, with that group's own hydrogen; at an OH bonded to one Si, with the proton of a neighbour, an OH bonded to one Si; at an OH bonded to one Si, with that group's own hydrogen, from a start that also touches an OH bonded to one Si. A second learned potential made 181 further searches for saddles and relaxed 200 poses of the adsorbed gas. 5 of the lowest paths were then tried in DFT. The record gives one that runs downhill from the gas if there is one, and otherwise the lowest, preferring those without side reactions. Each saddle has a negative curvature in DFT, and was followed down on both sides. A lower path, or another reaction altogether, may exist. Any barrier between the gas and the path's start wasn't searched for in DFT.", "clusters": "A value “on a cluster” is the slab's in HSE06-D3(BJ), plus the named method's less HSE06-D3(BJ)'s on C7H25N3OSiSn, which is cut from each structure around the reacting atoms, with H on its 3 cut bonds. A gas is its own cluster. Those runs are PySCF's, all-electron and scalar-relativistic (X2C), with density fitting and no counterpoise correction. The functionals are in x2c-TZVPPall with added diffuse functions, and the VV10 and rVV10 terms are evaluated on densities that were converged without them. Whatever the cluster leaves out, such as most of a molecule's binding by dispersion, stays the hybrid's. As a test of the cut, the change from r²SCAN+rVV10 to HSE06-D3(BJ) in the reaction energy differs by 0.10 eV between cluster and slab, or 7% of that value. In six other cases, ωB97M-V's values on a cluster lay a mean 0.07 eV (6%) from its values on the whole slab in our DFT code, mostly binding more, and 0.19 eV (25%) for one adsorption.", "zero_point_terms": "They are harmonic, from the vibrations of 19 atoms at and around the reacting bonds, with all the others held. Each is for r²SCAN+rVV10's own states, and needn't suit a method whose value is between others. None is given for a value whose free molecule isn't wholly among those atoms. DFT's are from central differences of 0.03 Å, which soften the turning of an X–H, so that a free H₂'s or HF's reads up to about 200i cm⁻¹. "}, "known_errors": ["This sort of step missed our check against measurements. Against 4 measured apparent activation energies, of silanes with silica's OH and of water with Al–CH₃, with zero-point terms added, r²SCAN+rVV10 was off by 0.27 eV on average (31% of their mean size), and too low in 2. On the same structures the error was 0.26 eV (30%) in HSE06-D3(BJ), 0.28 eV (33%) in rev-vdW-DF2, 0.48 eV (56%) in RPBE. Of 5 differences over 0.3 eV between those cases, r²SCAN+rVV10 had the right sign in 3, and was off by 0.45 eV (55%) on average. One reference was measured in supercritical CO₂, and one is our slope through two measured rates. No barrier of a metal precursor, or on a nitride, was checked. As a rough test of energies, one molecule's ligand exchanges in r²SCAN+rVV10 released this share of a whole cycle's measured heat, which includes the film's condensation: 72% for Al₂O₃. These checks, and any counts of repeated searches, are from calculations in our DFT code, another code. On our DFT code's structures for 81 cases, VASP's barriers and energies differed from that code's by a mean 0.016 eV in r²SCAN+rVV10 (1.4% of their mean size), by 0.009 eV or less in HSE06-D3(BJ) and RPBE (under 1%), and by 0.031 eV in rev-vdW-DF2 (3%). In the 38 quickest of 64 cases that were repeated whole, r²SCAN+rVV10's values differed by a median 0.013 eV (1%). But three of those searches ended with another path or site, and had values up to fourfold, or 1.5 eV, apart.", "In 97 random steps of this kind, searched with one potential, a second search with twice the tries found a path more than 0.1 eV lower, or one with no barrier, in 16, where barriers averaged 0.9 eV. Three slower ones hadn't ended, and neither search can find a mechanism that wasn't among its routes.", "In our DFT code, a finer k-mesh moved barriers and reaction energies by under 0.01 eV on average (under 1%), and by 0.17 eV at most.", "Energies are electronic ones, extrapolated to no smearing, with no zero-point, thermal or entropy terms and no spin–orbit coupling. They hold for this slab and coverage, and the slab's size wasn't varied for this case."], "doubts": ["Some of these results are doubtful; see the notes after them."], "reacting_bonds": {"site_and_mechanism": "at an OH bonded to one Si, with that group's own hydrogen", "bonds_to_form": ["H109–N119", "Sn113–O105"], "bonds_to_break": ["O105–H109"], "bonds_free_to_break_or_stay": ["Sn113–N119"]}, "outcome": "One saddle was found on the path. The path's largest rise is from the path's end to the products apart.", "values": [{"quantity": "barrier", "definition": "The energy of the saddle less that of the adsorbed complex. The path itself starts 0.04 eV above the latter, and no barrier between those two was calculated.", "eV": {"r²SCAN+rVV10": 0.04, "HSE06-D3(BJ)": 0.17, "rev-vdW-DF2": 0.08, "RPBE": 0.27, "ωB97M-V on a cluster": 0.21}, "agreement": "The slab's 3 methods with dispersion span 0.13 eV.", "zero_point_term_to_add_eV": {"r²SCAN+rVV10": -0.04}}, {"quantity": "saddle's energy from the gas", "definition": "The energy of the saddle less that of the reactants apart. It's negative where the saddle lies below the gas's level.", "eV": {"r²SCAN+rVV10": -1.31, "HSE06-D3(BJ)": -1.25, "rev-vdW-DF2": -1.25, "RPBE": 0.04, "ωB97M-V on a cluster": -1.22}, "agreement": "The slab's 3 methods with dispersion agree on the sign, and span 0.06 eV, or 5% of r²SCAN+rVV10's value. RPBE, without dispersion, has the opposite sign to r²SCAN+rVV10."}, {"quantity": "reverse barrier", "definition": "The energy of the saddle less that of the path's end.", "eV": {"r²SCAN+rVV10": 0.72, "HSE06-D3(BJ)": 0.64, "rev-vdW-DF2": 0.61, "RPBE": 0.36, "ωB97M-V on a cluster": 0.74}, "agreement": "The slab's 3 methods with dispersion span 0.11 eV, or 15% of r²SCAN+rVV10's value.", "zero_point_term_to_add_eV": {"r²SCAN+rVV10": -0.13}}, {"quantity": "largest rise", "definition": "Each method's own largest rise from one state to a later one, between the reactants and the products, among the states that it calculated. In r²SCAN+rVV10 it's from the path's end to the products apart.", "eV": {"r²SCAN+rVV10": 0.63, "HSE06-D3(BJ)": 0.43, "rev-vdW-DF2": 0.52, "RPBE": 0.27, "ωB97M-V on a cluster": 0.49}, "agreement": "The slab's 3 methods with dispersion span 0.20 eV, or 32% of r²SCAN+rVV10's value.", "zero_point_term_to_add_eV": {"r²SCAN+rVV10": -0.09}}, {"quantity": "adsorption energy", "definition": "The energy of the adsorbed complex less that of the reactants apart. It's negative where the gas binds, before it reacts. Only places near the reacting sites were searched.", "eV": {"r²SCAN+rVV10": -1.35, "HSE06-D3(BJ)": -1.42, "rev-vdW-DF2": -1.33, "RPBE": -0.23, "ωB97M-V on a cluster": -1.42}, "agreement": "The slab's 3 methods with dispersion agree on the sign, and span 0.09 eV, or 7% of r²SCAN+rVV10's value. RPBE, without dispersion, has the same sign as r²SCAN+rVV10."}, {"quantity": "reaction energy", "definition": "The energy of the products apart less that of the reactants apart. It's negative where the step releases energy. The surface after was relaxed from this path's end, and may not be in its lowest form.", "eV": {"r²SCAN+rVV10": -1.4, "HSE06-D3(BJ)": -1.45, "rev-vdW-DF2": -1.34, "RPBE": -0.79, "ωB97M-V on a cluster": -1.47}, "agreement": "The slab's 3 methods with dispersion agree on the sign, and span 0.11 eV, or 8% of r²SCAN+rVV10's value. RPBE, without dispersion, has the same sign as r²SCAN+rVV10."}, {"quantity": "reaction energy to the lowest product found", "definition": "The same equation's energy, to the lowest product of a separate search over sites and conformers, which a learned potential proposed and DFT relaxed. No path to that product was calculated. This case's series take this value. Its route or site, before it relaxed: at an OH bonded to one Si, with the proton of a neighbour, an OH bonded to one Si. In it O98 is bonded to Si74 and Sn113; H102 is bonded to O105; O105 is bonded to H102 and Si81; Sn113 is bonded to O98, N119, N137 and C114. It's the lower of the two in r²SCAN+rVV10, but in RPBE the product of the plain reaction energy lies lower.", "eV": {"r²SCAN+rVV10": -1.48, "HSE06-D3(BJ)": -1.52, "rev-vdW-DF2": -1.39, "RPBE": -0.68}, "agreement": "The slab's 3 methods with dispersion agree on the sign, and span 0.13 eV, or 9% of r²SCAN+rVV10's value. RPBE, without dispersion, has the same sign as r²SCAN+rVV10."}, {"quantity": "reaction energy before anything leaves", "definition": "The energy of the path's end less that of the reactants apart.", "eV": {"r²SCAN+rVV10": -2.03, "HSE06-D3(BJ)": -1.88, "rev-vdW-DF2": -1.86, "RPBE": -0.32, "ωB97M-V on a cluster": -1.96}, "agreement": "The slab's 3 methods with dispersion agree on the sign, and span 0.17 eV, or 8% of r²SCAN+rVV10's value. RPBE, without dispersion, has the same sign as r²SCAN+rVV10."}, {"quantity": "desorption energy of what leaves", "definition": "The energy of the products apart less that of the path's end. It includes the surface's relaxation afterwards, and no barrier to it was searched for.", "eV": {"r²SCAN+rVV10": 0.63, "HSE06-D3(BJ)": 0.43, "rev-vdW-DF2": 0.52, "RPBE": -0.47, "ωB97M-V on a cluster": 0.49}, "agreement": "The slab's 3 methods with dispersion agree on the sign, and span 0.20 eV, or 32% of r²SCAN+rVV10's value. RPBE, without dispersion, has the opposite sign to r²SCAN+rVV10.", "zero_point_term_to_add_eV": {"r²SCAN+rVV10": -0.09}}], "rate_constants": {"about": "log₁₀ of rates in s⁻¹ over one saddle at one site, by harmonic transition-state theory. Each takes its method's energies, and r²SCAN+rVV10's quantum vibrations of the atoms that the zero-point terms cover, with those under 50 cm⁻¹ raised to that. The spread is that of the methods with dispersion. It isn't the whole error, since tunnelling, other paths, anharmonic motion and the other atoms' entropy are left out. None is given where a barrier is too low for the theory, or from a molecule that the method binds by under 3kT. They haven't been checked against measurements, and aren't rates of growth or etching.", "tables": [{"of": "From the adsorbed complex over the saddle. The molecule can desorb instead, so this doesn't rank gases by how readily they react. Another stretch of the step rises by more than this barrier, so the whole step can be slower.", "rates": [{"celsius": 100, "log10_per_second": {"r²SCAN+rVV10": null, "HSE06-D3(BJ)": 10.4, "rev-vdW-DF2": 11.7, "RPBE": 9.0, "ωB97M-V on a cluster": 9.9}}, {"celsius": 200, "log10_per_second": {"r²SCAN+rVV10": null, "HSE06-D3(BJ)": 10.7, "rev-vdW-DF2": 11.7, "RPBE": 9.6, "ωB97M-V on a cluster": 10.3}}, {"celsius": 300, "log10_per_second": {"r²SCAN+rVV10": null, "HSE06-D3(BJ)": 10.9, "rev-vdW-DF2": 11.7, "RPBE": 10.0, "ωB97M-V on a cluster": 10.6}}, {"celsius": 400, "log10_per_second": {"r²SCAN+rVV10": null, "HSE06-D3(BJ)": 11.0, "rev-vdW-DF2": 11.7, "RPBE": 10.3, "ωB97M-V on a cluster": 10.8}}]}, {"of": "Backwards from the path's end over the saddle. The molecule can desorb instead, so this doesn't rank gases by how readily they react.", "rates": [{"celsius": 100, "log10_per_second": {"r²SCAN+rVV10": 4.6, "HSE06-D3(BJ)": 5.7, "rev-vdW-DF2": 6.1, "RPBE": null, "ωB97M-V on a cluster": 4.3}, "spread_in_decades": 1.8}, {"celsius": 200, "log10_per_second": {"r²SCAN+rVV10": 6.3, "HSE06-D3(BJ)": 7.2, "rev-vdW-DF2": 7.5, "RPBE": null, "ωB97M-V on a cluster": 6.1}, "spread_in_decades": 1.4}, {"celsius": 300, "log10_per_second": {"r²SCAN+rVV10": 7.5, "HSE06-D3(BJ)": 8.2, "rev-vdW-DF2": 8.4, "RPBE": null, "ωB97M-V on a cluster": 7.2}, "spread_in_decades": 1.2}, {"celsius": 400, "log10_per_second": {"r²SCAN+rVV10": 8.2, "HSE06-D3(BJ)": 8.8, "rev-vdW-DF2": 9.0, "RPBE": null, "ωB97M-V on a cluster": 8.0}, "spread_in_decades": 1.0}]}]}, "notes": ["HSE06-D3(BJ)'s exact exchange is on VASP's coarser grid (PRECFOCK = Fast). "], "states": {"about": "All of these are r²SCAN+rVV10's, unless a key names another method. An atom's number is its place in the cell, and a bonded neighbour is any atom within about 1.3 times the sum of the covalent radii, which at a saddle can be a mere contact. Energies count from the surface before the step, with any arriving gas far away. An imaginary wavenumber is from DFT's curvature along a direction that the optimiser's model gave, so its size is roughly a lower limit. Stiff vibrations are the harmonic ones above 1300 cm⁻¹, of the atoms around the reacting bonds alone. A slab's gap and edges are those of the whole thin slab at its k-points, surface states and underside included, so they aren't the material's own. Where a molecule has no bound empty level, its LUMO is a state of its box. The dipole is the whole cell's, and is positive where its positive end is on top. Bader's charges are from VASP's smooth valence density, in basins that critic2 found, and in tests lay up to 0.23 e from those of our DFT code (about 6% of Si's, and 10% of H's). ", "in_order": [{"state": "the surface before the step", "is": "a minimum", "lengths_Å": {"O105–H109": 0.96}, "stiff_vibrations_per_cm": [3773], "bonded_neighbours_Å": {"O105": "H109 0.96, Si81 1.63", "H109": "O105 0.96"}, "bader_charges_e": {"O105": -1.49, "H109": 0.69}, "gap_eV": {"r²SCAN+rVV10": 6.71, "HSE06-D3(BJ)": 7.75}, "band_edges_from_the_vacuum_eV": {"r²SCAN+rVV10": {"highest_filled": -8.31, "lowest_empty": -1.6}, "HSE06-D3(BJ)": {"highest_filled": -9.2, "lowest_empty": -1.44}}, "dipole_e_Å": -0.1}, {"state": "the arriving gas", "is": "a molecule of SnC₇H₂₁N₃", "lengths_Å": {"Sn113–N119": 2.04}, "bonded_neighbours_Å": {"Sn113": "N137 2.03, N119 2.04, N128 2.04, C114 2.14", "N119": "C120 1.45, C118 1.45, Sn113 2.04"}, "bader_charges_e": {"Sn113": 1.95, "N119": -1.27}, "homo_lumo_gap_eV": {"r²SCAN+rVV10": 3.95, "HSE06-D3(BJ)": 4.54}}, {"state": "the adsorbed complex", "is": "a minimum off the path, the lowest that was found with the gas whole, which may lie at another site", "energy_eV": -1.35, "lengths_Å": {"Sn113–N119": 2.08, "N128–H102": 1.6, "N119–H104": 1.62}, "bonded_neighbours_Å": {"H102": "O98 1.03", "H104": "O100 1.03", "Sn113": "N137 2.03, N119 2.08, N128 2.10, C114 2.13", "N119": "C120 1.47, C118 1.47, Sn113 2.08", "N128": "C129 1.47, C127 1.47, Sn113 2.10"}, "bader_charges_e": {"H102": 0.65, "H104": 0.65, "Sn113": 1.92, "N119": -1.26, "N128": -1.22, "sum over the atoms from the gas": 0.19}, "gap_eV": {"r²SCAN+rVV10": 3.88, "HSE06-D3(BJ)": 4.84}, "dipole_e_Å": 0.78}, {"state": "the path's start", "is": "a minimum", "energy_eV": -1.31, "lengths_Å": {"H109–N119": 1.57, "Sn113–O105": 2.67, "O105–H109": 1.04, "Sn113–N119": 2.12}}, {"state": "the saddle", "is": "a saddle", "energy_eV": -1.31, "lengths_Å": {"H109–N119": 1.47, "Sn113–O105": 2.59, "O105–H109": 1.08, "Sn113–N119": 2.14}, "angles_deg": {"O105–H109–N119": 146, "Sn113–N119–H109": 83, "H109–O105–Sn113": 69, "N119–Sn113–O105": 61}, "bonded_neighbours_Å": {"O105": "H109 1.08, Si81 1.60", "H109": "O105 1.08", "Sn113": "N128 2.05, N137 2.09, N119 2.14, C114 2.13", "N119": "C118 1.46, C120 1.47, Sn113 2.14"}, "bader_charges_e": {"O105": -1.51, "H109": 0.63, "Sn113": 1.96, "N119": -1.23}, "gap_eV": {"r²SCAN+rVV10": 3.79, "HSE06-D3(BJ)": 4.58}, "dipole_e_Å": 0.6}, {"state": "the path's end", "is": "a minimum", "energy_eV": -2.03, "lengths_Å": {"H109–N119": 1.02, "Sn113–O105": 2.09, "O105–H109": 2.12, "Sn113–N119": 2.31}, "bonded_neighbours_Å": {"O105": "Si81 1.58, Sn113 2.09", "H109": "N119 1.02", "Sn113": "N128 2.07, N137 2.10, N119 2.31, O105 2.09, C114 2.14", "N119": "H109 1.02, C118 1.47, C120 1.48, Sn113 2.31"}, "bader_charges_e": {"O105": -1.52, "H109": 0.5, "Sn113": 2.08, "N119": -1.22}, "gap_eV": {"r²SCAN+rVV10": 3.6, "HSE06-D3(BJ)": 4.4}, "dipole_e_Å": 0.64}, {"state": "the surface after the step", "is": "a minimum", "lengths_Å": {"Sn113–O105": 1.98}, "stiff_vibrations_per_cm": [1441, 1445, 3037, 3137, 3146], "bonded_neighbours_Å": {"O105": "Si81 1.60, Sn113 1.98", "Sn113": "O105 1.98, N128 2.02, N137 2.08, C114 2.13"}, "bader_charges_e": {"O105": -1.47, "Sn113": 2.01}, "gap_eV": {"r²SCAN+rVV10": 4.09, "HSE06-D3(BJ)": 4.97}, "band_edges_from_the_vacuum_eV": {"r²SCAN+rVV10": {"highest_filled": -5.22, "lowest_empty": -1.13}, "HSE06-D3(BJ)": {"highest_filled": -5.91, "lowest_empty": -0.95}}, "dipole_e_Å": 0.66}, {"state": "the leaving gas", "is": "a molecule of C₂H₇N", "lengths_Å": {"H109–N119": 1.01}, "bonded_neighbours_Å": {"H109": "N119 1.01", "N119": "H109 1.01, C120 1.45, C118 1.45"}, "bader_charges_e": {"H109": 0.39, "N119": -1.14}, "homo_lumo_gap_eV": {"r²SCAN+rVV10": 5.13, "HSE06-D3(BJ)": 5.61}}]}, "structures": {"about": "Positions in Å of the reacting groups and the atoms that hold them, with the vacuum along +z. The slab is periodic in its plane, so two bonded atoms may be printed a cell apart. The minima and saddles are r²SCAN+rVV10's.", "the path's start": "Si81 4.99 12.31 12.73; O105 4.69 11.56 14.11; H109 5.33 11.01 14.72; Sn113 4.00 11.78 16.68; C114 3.91 13.85 16.17; H115 4.92 14.26 16.12; H116 3.33 14.39 16.91; H117 3.45 13.94 15.19; C118 5.99 9.49 16.89; N119 5.79 10.76 16.19; C120 6.96 11.62 16.35; H121 6.15 9.62 17.97; H122 5.14 8.83 16.73; H123 6.88 8.99 16.48; H124 6.84 12.54 15.76; H125 7.85 11.10 15.97; H126 7.16 11.90 17.40; C127 3.59 10.38 19.37; N128 3.76 11.65 18.70; C129 4.32 12.66 19.58; H130 3.24 9.62 18.67; H131 2.84 10.46 20.18; H132 4.52 10.01 19.83; H133 4.45 13.61 19.05; H134 3.64 12.85 20.43; H135 5.29 12.37 20.00; C136 1.16 10.90 16.81; N137 2.35 10.71 15.98; C138 2.56 9.28 15.68; H139 1.00 11.96 17.01; H140 0.28 10.53 16.26; H141 1.21 10.37 17.77; H142 3.43 9.15 15.05; H143 2.66 8.67 16.59; H144 1.68 8.90 15.13", "the saddle": "Si81 5.00 12.30 12.73; O105 4.72 11.53 14.10; H109 5.40 11.00 14.74; Sn113 4.10 11.87 16.59; C114 4.05 13.93 16.04; H115 5.05 14.25 15.74; H116 3.70 14.54 16.87; H117 3.38 14.03 15.20; C118 6.06 9.52 16.80; N119 5.88 10.79 16.11; C120 7.07 11.63 16.25; H121 6.22 9.65 17.88; H122 5.19 8.87 16.65; H123 6.94 9.00 16.39; H124 6.96 12.55 15.66; H125 7.95 11.09 15.87; H126 7.28 11.90 17.30; C127 3.74 10.54 19.33; N128 3.94 11.78 18.63; C129 4.61 12.77 19.46; H130 3.31 9.78 18.67; H131 3.04 10.67 20.18; H132 4.67 10.12 19.75; H133 4.78 13.70 18.90; H134 3.99 13.02 20.34; H135 5.58 12.42 19.84; C136 1.25 11.06 16.84; N137 2.41 10.80 15.98; C138 2.57 9.37 15.73; H139 1.13 12.13 17.02; H140 0.34 10.70 16.33; H141 1.31 10.56 17.82; H142 3.42 9.19 15.06; H143 2.72 8.79 16.66; H144 1.67 8.98 15.25", "the path's end": "Si81 4.97 12.32 12.75; O105 4.76 11.50 14.08; H109 5.99 10.02 14.98; Sn113 4.40 11.83 16.11; C114 4.42 13.95 15.86; H115 5.43 14.30 15.64; H116 4.03 14.46 16.74; H117 3.79 14.18 14.99; C118 6.36 9.32 16.88; N119 6.20 10.40 15.90; C120 7.41 11.23 15.80; H121 6.48 9.75 17.87; H122 5.48 8.68 16.87; H123 7.24 8.71 16.63; H124 7.30 11.94 14.98; H125 8.29 10.60 15.60; H126 7.56 11.77 16.74; C127 4.15 10.58 18.98; N128 4.54 11.70 18.17; C129 5.24 12.71 18.94; H130 3.70 9.79 18.37; H131 3.41 10.87 19.75; H132 5.00 10.12 19.52; H133 5.53 13.55 18.31; H134 4.62 13.11 19.75; H135 6.16 12.31 19.41; C136 1.54 11.18 16.85; N137 2.56 10.84 15.86; C138 2.64 9.39 15.65; H139 1.50 12.26 17.00; H140 0.55 10.86 16.47; H141 1.70 10.71 17.82; H142 3.41 9.15 14.92; H143 2.84 8.83 16.58; H144 1.68 9.02 15.26"}, "notes_on_the_results": {"doubts": ["One of the potential's lowest adsorbed complexes reacted as DFT relaxed it, by this step or another, so there may be a way with no barrier, or a deeper well before the saddle."]}, "run_times": ["search for the step's paths with the learned potential PET-MAD and D3(BJ) (144 atoms): 4,380 s on 16 vCPUs (AMD EPYC).", "first guesses at the step's saddles with the learned potential PET-MAD and D3(BJ) (144 atoms): 712 s on 16 vCPUs (AMD EPYC).", "searches for saddles and their ends with a learned potential, and not DFT, 3 runs (144 atoms): 25 to 255 s each on one shared H100.", "relaxations with a learned potential, and not DFT, 2 runs (134 to 144 atoms): 39 to 59 s each on one shared H100.", "checks of the proposed structures with the learned potential PET-MAD and D3(BJ), 2 runs (144 atoms): 108 to 447 s each on 8 vCPUs (AMD EPYC).", "search for the lowest product with the learned potential PET-MAD and D3(BJ) (144 atoms): 894 s on 16 vCPUs (AMD EPYC).", "single points of a molecule or a capped cluster in HSE06-D3(BJ), ωB97M-V, r²SCAN+rVV10, in a triple-zeta basis, in PySCF, 2 runs (6 to 10 atoms): 34 to 36 s each on 8 vCPUs (AMD EPYC).", "single points of a molecule or a capped cluster in HSE06-D3(BJ), ωB97M-V, r²SCAN+rVV10, in a triple-zeta basis, in PySCF, 5 runs (28 to 38 atoms): 232 to 458 s each on 16 vCPUs (AMD EPYC, Intel Xeon)."]}